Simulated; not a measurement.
{"formula": "Li4GeS4", "space_group": "Pnma", "property": "infrared spectrum", "method": {"name": "r²SCAN, from the harmonic vibrations at Γ and the Born charges", "program": "dft", "known_error": "In our tests of r²SCAN on 200 measured infrared and Raman lines of 41 crystals, half of the frequencies were within 1.6% and nine in ten within 7%, soft ones worst, but no intensity was compared with a measurement."}, "notes": ["By symmetry, the optical modes are 14Ag + 10B1g + 14B2g + 10B3g, seen in Raman spectra alone; 16B1u + 12B2u + 16B3u, seen in infrared spectra alone; and 13Au, seen in neither.", "Only a few kinds of bond are examined in naming a mode's motion, so it may also stretch others.", "The lines are at their harmonic, transverse frequencies. Stability away from Γ wasn't calculated. Intensities are areas, averaged over directions and for a mole of the formula as it's written. A relative one has the largest as 100, and is null where symmetry forbids the line. Brackets give the direction of the field that is absorbed. Only the main shares of the kinetic energy are given.", "The remaining notes are on the crystal's structure and ground state.", "The gap in r²SCAN is typically 20 to 30% too narrow, by our tests."], "caution": "Some of these results are doubtful; see the notes after them.", "structure": {"cell": {"a": 14.056, "b": 7.744, "c": 6.172}, "sites": [["Li", "4a", 0, 0, 0], ["Li", "4c", 0.0874, 0.25, 0.3724], ["Li", "8d", 0.1778, 0.5012, 0.8135], ["Ge", "4c", 0.4112, 0.25, 0.851], ["S", "4c", 0.0621, 0.25, 0.7684], ["S", "4c", 0.414, 0.25, 0.2091], ["S", "8d", 0.1563, 0.5141, 0.2186]], "relaxed_in": "r²SCAN", "starting_structure": "a measured one from the Crystallography Open Database"}, "values": {"infrared_active_lines": 44, "strongest_line_cm-1": 326, "its_intensity_km_per_mol": 499, "total_intensity_km_per_mol": 3465, "highest_polar_longitudinal_frequency_cm-1": 487, "lines": [{"frequency_cm-1": 36, "symmetry": "Au", "relative_intensity": null, "raman_active": false, "kinetic_energy": "S 53%, Ge 31%, Li 16%", "motion": "shifts GeS₄ groups"}, {"frequency_cm-1": 48, "symmetry": "Au", "relative_intensity": null, "raman_active": false, "kinetic_energy": "Li 76%, S 19%"}, {"frequency_cm-1": 53, "symmetry": "B3u (∥ a)", "relative_intensity": 0, "raman_active": false, "kinetic_energy": "S 54%, Ge 36%", "motion": "shifts GeS₄ groups"}, {"frequency_cm-1": 54, "symmetry": "B2u (∥ b)", "relative_intensity": 11, "raman_active": false, "kinetic_energy": "Li 83%"}, {"frequency_cm-1": 80, "symmetry": "B3g", "relative_intensity": null, "raman_active": true, "kinetic_energy": "S 52%, Ge 38%", "motion": "shifts GeS₄ groups"}, {"frequency_cm-1": 81, "symmetry": "B2g", "relative_intensity": null, "raman_active": true, "kinetic_energy": "S 48%, Ge 46%", "motion": "shifts GeS₄ groups"}, {"frequency_cm-1": 82, "symmetry": "B1g", "relative_intensity": null, "raman_active": true, "kinetic_energy": "S 51%, Ge 42%", "motion": "shifts GeS₄ groups"}, {"frequency_cm-1": 83, "symmetry": "B1u (∥ c)", "relative_intensity": 18, "raman_active": false, "kinetic_energy": "S 38%, Li 32%, Ge 30%", "motion": "shifts GeS₄ groups"}, {"frequency_cm-1": 86, "symmetry": "Ag", "relative_intensity": null, "raman_active": true, "kinetic_energy": "S 54%, Ge 40%", "motion": "shifts GeS₄ groups"}, {"frequency_cm-1": 101, "symmetry": "Ag", "relative_intensity": null, "raman_active": true, "kinetic_energy": "S 50%, Ge 46%", "motion": "shifts GeS₄ groups"}, {"frequency_cm-1": 108, "symmetry": "B2g", "relative_intensity": null, "raman_active": true, "kinetic_energy": "Ge 51%, S 47%", "motion": "shifts GeS₄ groups"}, {"frequency_cm-1": 108, "symmetry": "B3u (∥ a)", "relative_intensity": 2, "raman_active": false, "kinetic_energy": "Li 79%, S 20%"}, {"frequency_cm-1": 110, "symmetry": "B1g", "relative_intensity": null, "raman_active": true, "kinetic_energy": "S 76%, Li 23%", "motion": "turns GeS₄ groups"}, {"frequency_cm-1": 117, "symmetry": "B3g", "relative_intensity": null, "raman_active": true, "kinetic_energy": "S 70%, Li 17%", "motion": "turns GeS₄ groups"}, {"frequency_cm-1": 121, "symmetry": "B1u (∥ c)", "relative_intensity": 20, "raman_active": false, "kinetic_energy": "Li 55%, S 23%, Ge 22%"}, {"frequency_cm-1": 124, "symmetry": "Ag", "relative_intensity": null, "raman_active": true, "kinetic_energy": "S 77%", "motion": "turns GeS₄ groups"}, {"frequency_cm-1": 128, "symmetry": "B3g", "relative_intensity": null, "raman_active": true, "kinetic_energy": "S 84%", "motion": "turns GeS₄ groups"}, {"frequency_cm-1": 130, "symmetry": "B2g", "relative_intensity": null, "raman_active": true, "kinetic_energy": "S 84%", "motion": "turns GeS₄ groups"}, {"frequency_cm-1": 130, "symmetry": "Au", "relative_intensity": null, "raman_active": false, "kinetic_energy": "S 69%, Li 29%", "motion": "turns GeS₄ groups"}, {"frequency_cm-1": 135, "symmetry": "B2u (∥ b)", "relative_intensity": 1, "raman_active": false, "kinetic_energy": "S 73%, Li 24%", "motion": "turns GeS₄ groups"}, {"frequency_cm-1": 144, "symmetry": "B1u (∥ c)", "relative_intensity": 5, "raman_active": false, "kinetic_energy": "S 73%, Li 24%", "motion": "turns GeS₄ groups"}, {"frequency_cm-1": 153, "symmetry": "B1g", "relative_intensity": null, "raman_active": true, "kinetic_energy": "S 76%, Ge 17%", "motion": "turns GeS₄ groups"}, {"frequency_cm-1": 155, "symmetry": "B2u (∥ b)", "relative_intensity": 0, "raman_active": false, "kinetic_energy": "S 67%, Li 29%"}, {"frequency_cm-1": 156, "symmetry": "Ag", "relative_intensity": null, "raman_active": true, "kinetic_energy": "S 72%, Li 18%", "motion": "bends GeS₄ groups"}, {"frequency_cm-1": 161, "symmetry": "B3u (∥ a)", "relative_intensity": 0, "raman_active": false, "kinetic_energy": "S 70%, Li 26%", "motion": "turns GeS₄ groups"}, {"frequency_cm-1": 163, "symmetry": "B2g", "relative_intensity": null, "raman_active": true, "kinetic_energy": "S 83%", "motion": "bends GeS₄ groups"}, {"frequency_cm-1": 167, "symmetry": "Au", "relative_intensity": null, "raman_active": false, "kinetic_energy": "S 73%, Li 19%", "motion": "turns GeS₄ groups"}, {"frequency_cm-1": 173, "symmetry": "Au", "relative_intensity": null, "raman_active": false, "kinetic_energy": "S 57%, Li 32%", "motion": "bends GeS₄ groups"}, {"frequency_cm-1": 173, "symmetry": "B1g", "relative_intensity": null, "raman_active": true, "kinetic_energy": "S 71%, Li 28%", "motion": "bends GeS₄ groups"}, {"frequency_cm-1": 185, "symmetry": "B3g", "relative_intensity": null, "raman_active": true, "kinetic_energy": "S 70%, Li 23%", "motion": "bends GeS₄ groups"}, {"frequency_cm-1": 186, "symmetry": "B2u (∥ b)", "relative_intensity": 6, "raman_active": false, "kinetic_energy": "S 59%, Li 24%, Ge 17%", "motion": "bends GeS₄ groups"}, {"frequency_cm-1": 189, "symmetry": "B1u (∥ c)", "relative_intensity": 15, "raman_active": false, "kinetic_energy": "S 67%, Li 17%, Ge 16%", "motion": "bends GeS₄ groups"}, {"frequency_cm-1": 190, "symmetry": "B1u (∥ c)", "relative_intensity": 3, "raman_active": false, "kinetic_energy": "S 53%, Li 36%", "motion": "bends GeS₄ groups"}, {"frequency_cm-1": 192, "symmetry": "B3u (∥ a)", "relative_intensity": 0, "raman_active": false, "kinetic_energy": "S 45%, Ge 39%, Li 17%", "motion": "bends GeS₄ groups"}, {"frequency_cm-1": 196, "symmetry": "B1g", "relative_intensity": null, "raman_active": true, "kinetic_energy": "Li 56%, S 44%"}, {"frequency_cm-1": 199, "symmetry": "B2g", "relative_intensity": null, "raman_active": true, "kinetic_energy": "S 58%, Li 26%, Ge 16%", "motion": "bends GeS₄ groups"}, {"frequency_cm-1": 200, "symmetry": "B3u (∥ a)", "relative_intensity": 2, "raman_active": false, "kinetic_energy": "S 83%", "motion": "bends GeS₄ groups"}, {"frequency_cm-1": 200, "symmetry": "B1u (∥ c)", "relative_intensity": 7, "raman_active": false, "kinetic_energy": "S 62%, Ge 21%, Li 17%", "motion": "bends GeS₄ groups"}, {"frequency_cm-1": 202, "symmetry": "Au", "relative_intensity": null, "raman_active": false, "kinetic_energy": "Li 52%, S 42%"}, {"frequency_cm-1": 203, "symmetry": "Ag", "relative_intensity": null, "raman_active": true, "kinetic_energy": "S 46%, Li 43%"}, {"frequency_cm-1": 204, "symmetry": "B3u (∥ a)", "relative_intensity": 2, "raman_active": false, "kinetic_energy": "S 54%, Li 26%, Ge 20%", "motion": "bends GeS₄ groups"}, {"frequency_cm-1": 209, "symmetry": "B2u (∥ b)", "relative_intensity": 0, "raman_active": false, "kinetic_energy": "S 65%, Li 32%"}, {"frequency_cm-1": 220, "symmetry": "Ag", "relative_intensity": null, "raman_active": true, "kinetic_energy": "S 82%", "motion": "bends GeS₄ groups"}, {"frequency_cm-1": 220, "symmetry": "B3g", "relative_intensity": null, "raman_active": true, "kinetic_energy": "Li 55%, S 45%"}, {"frequency_cm-1": 224, "symmetry": "B2g", "relative_intensity": null, "raman_active": true, "kinetic_energy": "S 77%, Ge 15%", "motion": "bends GeS₄ groups"}, {"frequency_cm-1": 225, "symmetry": "B1u (∥ c)", "relative_intensity": 25, "raman_active": false, "kinetic_energy": "Li 62%, S 37%"}, {"frequency_cm-1": 230, "symmetry": "B3u (∥ a)", "relative_intensity": 6, "raman_active": false, "kinetic_energy": "Li 79%, S 20%"}, {"frequency_cm-1": 231, "symmetry": "Au", "relative_intensity": null, "raman_active": false, "kinetic_energy": "S 60%, Li 38%"}, {"frequency_cm-1": 233, "symmetry": "Ag", "relative_intensity": null, "raman_active": true, "kinetic_energy": "Li 57%, S 35%"}, {"frequency_cm-1": 234, "symmetry": "B2u (∥ b)", "relative_intensity": 12, "raman_active": false, "kinetic_energy": "Li 61%, S 39%"}, {"frequency_cm-1": 242, "symmetry": "B2g", "relative_intensity": null, "raman_active": true, "kinetic_energy": "Li 75%, S 22%"}, {"frequency_cm-1": 257, "symmetry": "B1g", "relative_intensity": null, "raman_active": true, "kinetic_energy": "S 70%, Li 26%", "motion": "bends GeS₄ groups"}, {"frequency_cm-1": 261, "symmetry": "B3g", "relative_intensity": null, "raman_active": true, "kinetic_energy": "S 69%, Li 27%", "motion": "bends GeS₄ groups"}, {"frequency_cm-1": 272, "symmetry": "B1u (∥ c)", "relative_intensity": 13, "raman_active": false, "kinetic_energy": "Li 77%, S 17%"}, {"frequency_cm-1": 274, "symmetry": "Au", "relative_intensity": null, "raman_active": false, "kinetic_energy": "Li 84%, S 16%"}, {"frequency_cm-1": 279, "symmetry": "B2u (∥ b)", "relative_intensity": 1, "raman_active": false, "kinetic_energy": "Li 83%"}, {"frequency_cm-1": 286, "symmetry": "B3u (∥ a)", "relative_intensity": 40, "raman_active": false, "kinetic_energy": "Li 69%, S 31%"}, {"frequency_cm-1": 288, "symmetry": "Ag", "relative_intensity": null, "raman_active": true, "kinetic_energy": "Li 81%, S 19%"}, {"frequency_cm-1": 294, "symmetry": "B2g", "relative_intensity": null, "raman_active": true, "kinetic_energy": "Li 80%, S 20%"}, {"frequency_cm-1": 299, "symmetry": "B1u (∥ c)", "relative_intensity": 0, "raman_active": false, "kinetic_energy": "Li 79%, S 20%"}, {"frequency_cm-1": 299, "symmetry": "Au", "relative_intensity": null, "raman_active": false, "kinetic_energy": "Li 86%"}, {"frequency_cm-1": 300, "symmetry": "B3u (∥ a)", "relative_intensity": 0, "raman_active": false, "kinetic_energy": "Li 86%"}, {"frequency_cm-1": 300, "symmetry": "B2u (∥ b)", "relative_intensity": 23, "raman_active": false, "kinetic_energy": "Li 87%"}, {"frequency_cm-1": 326, "symmetry": "B1u (∥ c)", "relative_intensity": 100, "raman_active": false, "kinetic_energy": "Li 90%"}, {"frequency_cm-1": 327, "symmetry": "B3u (∥ a)", "relative_intensity": 11, "raman_active": false, "kinetic_energy": "Li 84%, S 16%"}, {"frequency_cm-1": 330, "symmetry": "Ag", "relative_intensity": null, "raman_active": true, "kinetic_energy": "Li 81%, S 17%"}, {"frequency_cm-1": 332, "symmetry": "B1g", "relative_intensity": null, "raman_active": true, "kinetic_energy": "Li 75%, S 25%"}, {"frequency_cm-1": 334, "symmetry": "B3g", "relative_intensity": null, "raman_active": true, "kinetic_energy": "Li 76%, S 24%"}, {"frequency_cm-1": 340, "symmetry": "B3u (∥ a)", "relative_intensity": 7, "raman_active": false, "kinetic_energy": "Li 56%, S 42%"}, {"frequency_cm-1": 342, "symmetry": "B2g", "relative_intensity": null, "raman_active": true, "kinetic_energy": "Li 63%, S 33%"}, {"frequency_cm-1": 345, "symmetry": "B2u (∥ b)", "relative_intensity": 4, "raman_active": false, "kinetic_energy": "Li 84%, S 16%"}, {"frequency_cm-1": 346, "symmetry": "B3g", "relative_intensity": null, "raman_active": true, "kinetic_energy": "Li 89%"}, {"frequency_cm-1": 346, "symmetry": "B1u (∥ c)", "relative_intensity": 3, "raman_active": false, "kinetic_energy": "S 52%, Li 48%"}, {"frequency_cm-1": 347, "symmetry": "Au", "relative_intensity": null, "raman_active": false, "kinetic_energy": "Li 76%, S 24%"}, {"frequency_cm-1": 347, "symmetry": "B1g", "relative_intensity": null, "raman_active": true, "kinetic_energy": "Li 87%"}, {"frequency_cm-1": 348, "symmetry": "B2g", "relative_intensity": null, "raman_active": true, "kinetic_energy": "Li 52%, S 42%"}, {"frequency_cm-1": 349, "symmetry": "Ag", "relative_intensity": null, "raman_active": true, "kinetic_energy": "S 57%, Li 29%", "motion": "stretches Ge–S antisymmetrically"}, {"frequency_cm-1": 351, "symmetry": "B2u (∥ b)", "relative_intensity": 93, "raman_active": false, "kinetic_energy": "Li 81%, S 19%"}, {"frequency_cm-1": 351, "symmetry": "Au", "relative_intensity": null, "raman_active": false, "kinetic_energy": "Li 83%, S 16%"}, {"frequency_cm-1": 355, "symmetry": "B3u (∥ a)", "relative_intensity": 44, "raman_active": false, "kinetic_energy": "S 73%, Li 20%", "motion": "stretches Ge–S"}, {"frequency_cm-1": 359, "symmetry": "B2g", "relative_intensity": null, "raman_active": true, "kinetic_energy": "S 82%", "motion": "stretches Ge–S"}, {"frequency_cm-1": 363, "symmetry": "B1u (∥ c)", "relative_intensity": 2, "raman_active": false, "kinetic_energy": "S 57%, Li 41%"}, {"frequency_cm-1": 367, "symmetry": "Ag", "relative_intensity": null, "raman_active": true, "kinetic_energy": "S 94%", "motion": "stretches Ge–S"}, {"frequency_cm-1": 374, "symmetry": "B3u (∥ a)", "relative_intensity": 84, "raman_active": false, "kinetic_energy": "Li 79%, S 19%"}, {"frequency_cm-1": 380, "symmetry": "Ag", "relative_intensity": null, "raman_active": true, "kinetic_energy": "Li 50%, S 39%"}, {"frequency_cm-1": 384, "symmetry": "B3g", "relative_intensity": null, "raman_active": true, "kinetic_energy": "S 63%, Ge 35%", "motion": "stretches Ge–S antisymmetrically"}, {"frequency_cm-1": 384, "symmetry": "B2g", "relative_intensity": null, "raman_active": true, "kinetic_energy": "Li 45%, S 40%, Ge 15%"}, {"frequency_cm-1": 390, "symmetry": "B2u (∥ b)", "relative_intensity": 61, "raman_active": false, "kinetic_energy": "S 59%, Ge 32%", "motion": "stretches Ge–S antisymmetrically"}, {"frequency_cm-1": 392, "symmetry": "B1u (∥ c)", "relative_intensity": 38, "raman_active": false, "kinetic_energy": "S 46%, Li 35%, Ge 20%", "motion": "stretches Ge–S antisymmetrically"}, {"frequency_cm-1": 395, "symmetry": "B1g", "relative_intensity": null, "raman_active": true, "kinetic_energy": "S 62%, Ge 31%", "motion": "stretches Ge–S antisymmetrically"}, {"frequency_cm-1": 399, "symmetry": "Ag", "relative_intensity": null, "raman_active": true, "kinetic_energy": "S 52%, Li 24%, Ge 23%", "motion": "stretches Ge–S antisymmetrically"}, {"frequency_cm-1": 402, "symmetry": "B2g", "relative_intensity": null, "raman_active": true, "kinetic_energy": "S 46%, Ge 28%, Li 26%", "motion": "stretches Ge–S antisymmetrically"}, {"frequency_cm-1": 404, "symmetry": "B3u (∥ a)", "relative_intensity": 2, "raman_active": false, "kinetic_energy": "S 49%, Ge 28%, Li 24%", "motion": "stretches Ge–S antisymmetrically"}, {"frequency_cm-1": 407, "symmetry": "Au", "relative_intensity": null, "raman_active": false, "kinetic_energy": "S 49%, Ge 33%, Li 18%", "motion": "stretches Ge–S antisymmetrically"}, {"frequency_cm-1": 413, "symmetry": "B3g", "relative_intensity": null, "raman_active": true, "kinetic_energy": "Li 88%"}, {"frequency_cm-1": 413, "symmetry": "B1g", "relative_intensity": null, "raman_active": true, "kinetic_energy": "Li 83%"}, {"frequency_cm-1": 414, "symmetry": "B1u (∥ c)", "relative_intensity": 2, "raman_active": false, "kinetic_energy": "Li 50%, S 36%"}, {"frequency_cm-1": 417, "symmetry": "Ag", "relative_intensity": null, "raman_active": true, "kinetic_energy": "Li 87%"}, {"frequency_cm-1": 418, "symmetry": "B3u (∥ a)", "relative_intensity": 7, "raman_active": false, "kinetic_energy": "S 44%, Li 38%, Ge 18%", "motion": "stretches Ge–S antisymmetrically"}, {"frequency_cm-1": 422, "symmetry": "Au", "relative_intensity": null, "raman_active": false, "kinetic_energy": "Li 91%"}, {"frequency_cm-1": 430, "symmetry": "B2u (∥ b)", "relative_intensity": 8, "raman_active": false, "kinetic_energy": "Li 92%"}, {"frequency_cm-1": 432, "symmetry": "B1u (∥ c)", "relative_intensity": 0, "raman_active": false, "kinetic_energy": "Li 63%, S 27%"}, {"frequency_cm-1": 449, "symmetry": "B1u (∥ c)", "relative_intensity": 0, "raman_active": false, "kinetic_energy": "Li 62%, S 26%"}, {"frequency_cm-1": 462, "symmetry": "B3u (∥ a)", "relative_intensity": 16, "raman_active": false, "kinetic_energy": "Li 86%"}, {"frequency_cm-1": 481, "symmetry": "B2g", "relative_intensity": null, "raman_active": true, "kinetic_energy": "Li 80%, S 18%"}]}, "ground_state": {"method": "r²SCAN", "program": "dft", "energy_above_hull_meV_per_atom": 0, "magnetic_order": "none"}, "notes_on_the_results": {"notes": ["The second strongest line, at 351 cm⁻¹, is 93% as strong as the strongest, so a small error could make them change places.", "The Born charges, as means over directions and each element's atoms, are 1.08 for Li, 2.56 for Ge and −1.72 for S. A line's dipole needn't follow from the mean Born charges, since their principal values run from 0.74 to 1.40 for Li and from −2.33 to −1.26 for S."]}, "run_times": {"this_property": ["r²SCAN DFPT Γ-point phonons, permittivity and Born charges with their ground state (36 atoms, 18 k-points, further k-points of its own for the field's response): 3.5 min on 16 vCPUs (Intel Xeon).", "r²SCAN DFPT Γ-point phonons with their ground state (36 atoms, 60 k-points): 5.3 min on 16 vCPUs (Intel Xeon).", "Together these used 2.3 vCPU-hours."]}}